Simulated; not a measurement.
{"formula": "Ba3P3O10Br", "space_group": "P2_12_12_1", "property": "Bader charges", "method": {"name": "r²SCAN, with Bader's analysis of the density", "program": "our DFT code", "known_error": "In our tests on over 100 crystals, our DFT code's and VASP's mean charges of an element differed by 0.01 e in the median, and by about 0.3 e at most, in perchlorates, where our DFT code's match a calculation with all the electrons."}, "notes": ["Sites are numbered by element in the order of the structure's list, and are given only where an element's atoms differ by 0.05 e or more.", "A Bader charge is not an oxidation state: in a salt it's usually smaller, and in an alloy it also counts how the atoms share the space.", "Our own script averages the atoms' charges, and gives any maximum of the density on a bond between two like atoms of a non-metal or metalloid to those atoms.", "The remaining notes are on the crystal's structure and ground state.", "The gap in r²SCAN is typically 20 to 30% too narrow, by our tests."], "structure": {"cell": {"a": 7.25, "b": 11.336, "c": 13.963}, "sites": [["Ba", "4a", 0.1211, 0.0053, 0.181], ["Ba", "4a", 0.1174, 0.739, 0.9109], ["Ba", "4a", 0.1415, 0.2573, 0.8858], ["P", "4a", 0.0825, 0.5074, 0.7477], ["P", "4a", 0.1137, 0.9743, 0.4769], ["P", "4a", 0.1814, 0.5153, 0.5371], ["O", "4a", 0.0243, 0.8931, 0.7648], ["O", "4a", 0.0433, 0.1126, 0.7334], ["O", "4a", 0.0745, 0.6113, 0.4879], ["O", "4a", 0.1106, 0.4652, 0.0093], ["O", "4a", 0.1254, 0.3909, 0.5154], ["O", "4a", 0.1585, 0.9512, 0.3734], ["O", "4a", 0.1747, 0.8744, 0.5429], ["O", "4a", 0.1675, 0.0952, 0.5148], ["O", "4a", 0.1854, 0.5415, 0.6478], ["O", "4a", 0.2377, 0.4989, 0.8196], ["Br", "4a", 0.0354, 0.7275, 0.1943]], "relaxed_in": "r²SCAN", "starting_structure": "a measured one from the Crystallography Open Database"}, "values": {"mean_charges_e": {"Ba": 1.69, "P": 3.87, "O": -1.59, "Br": -0.78}, "charges_of_unlike_sites_e": {"O1": -1.58, "O2": -1.58, "O3": -1.57, "O4": -1.64, "O5": -1.58, "O6": -1.58, "O7": -1.57, "O8": -1.58, "O9": -1.63, "O10": -1.58}, "mean_basin_volumes_Å3": {"Ba": 24.8, "P": 2.8, "O": 16.1, "Br": 39.1}}, "ground_state": {"method": "r²SCAN", "program": "our DFT code", "energy_above_hull_meV_per_atom": 0, "magnetic_order": "none"}, "run_times": {"this_property": ["Our DFT code, r²SCAN single point with Bader charges (68 atoms, 54 k-points): 1.7 min on 16 vCPUs (AMD EPYC)."]}}